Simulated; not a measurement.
{"formula": "CaCuMnTe3", "space_group": "P2_1/m", "property": "band gap", "method": {"name": "HSE06, without phonons or spin–orbit coupling", "program": "dft", "known_error": "In our tests HSE06 left no gap in two magnets that are measured to have one of about 1 eV or more."}, "notes": ["The calculation keeps the crystal's symmetry, so it could miss a gap that needs orbitals or charges to order, or atoms to pair.", "The remaining notes are on the crystal's structure and ground state.", "r²SCAN+rVV10 can give a metal moments that are too large, or that the real one lacks, and can choose the wrong order."], "caution": "The crystal's structure or ground state is in some doubt; see the notes after the results.", "values": {"band_gap_eV": 0.0}, "structure": {"cell": {"a": 7.545, "b": 4.068, "c": 10.189, "beta": 102.44}, "sites": [["Ca", "2e", 0.2412, 0.25, 0.3101], ["Cu", "2e", 0.0642, 0.25, 0.5819], ["Mn", "2e", 0.6776, 0.25, 0.1561], ["Te", "2e", 0.0699, 0.25, 0.8414], ["Te", "2e", 0.5837, 0.25, 0.8638], ["Te", "2e", 0.7242, 0.25, 0.4467]], "relaxed_in": "r²SCAN+rVV10", "starting_structure": "a calculated one from the Open Quantum Materials Database"}, "ground_state": {"method": "r²SCAN+rVV10", "program": "dft", "energy_above_hull_meV_per_atom": 82, "band_gap_eV": 0.0, "band_gap_with_spin_orbit_eV": 0.0, "magnetic_order": "ferromagnetic", "kind_of_order_is_decided_in_this_method": false}, "notes_on_the_results": {"notes": ["Neither spin has a gap at the Fermi level in HSE06.", "The remaining notes are on the crystal's structure and ground state.", "The magnetic order is undecided, since the lowest states are too close to rank with confidence."]}, "run_times": {"this_property": ["HSE06 single point with band energies, 2 runs (12 atoms, 48 k-points, bands at 8 k-points, spin-polarised): 90 s to 1.8 min each on 16 vCPUs (AMD EPYC).", "PBEsol+U single point, 2 runs (12 atoms, 12 k-points, spin-polarised): 10 s each on 4 vCPUs (AMD EPYC).", "PBEsol+U search for the lowest filling of the orbitals (12 atoms, 12 k-points, spin-polarised, light settings): 26 s on 4 vCPUs (AMD EPYC).", "Together these used 56 vCPU-minutes."]}}